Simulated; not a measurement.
{"formula": "CaAg2Ga3", "space_group": "C2/m", "property": "relaxed structure and formation energy", "method": {"name": "r²SCAN", "program": "dft", "known_error": "On alloys and other crystals with few anions or none in our tests, it missed measured formation enthalpies by 0.05 eV per atom and volumes by 1.5% on average. Its competing phases and elements may have used any of our builds. Put on one zero, their energies agreed within 0.13 meV per atom in nine of ten, but about one magnetic run in fifty ended in another state."}, "notes": ["A learned potential took the relaxation's first steps, and DFT finished it. No distortion of lower symmetry was looked for, except any that an order of spins or orbitals brings, so the crystal may be unstable against one.", "The hull is built from a list of measured and predicted phases of these elements, in the same method. Most of those were relaxed by a learned potential and then loosely by DFT, which in a few left the potential's cell as it was.", "In our tests the cohesive energies of 22 transition metals missed by 0.4 eV per atom on average, and a compound carries its elements' errors in proportion.", "The states at the Fermi level are averaged over about 0.1 eV.", "A label such as Ag1 counts that element's sites, in the structure's order.", "The formation energy is relative to fcc Ca, fcc Ag and α-Ga.", "Our list of phases has no other structure of this formula, so none was compared."], "structure": {"cell": {"a": 16.785, "b": 4.338, "c": 6.8, "beta": 109.81}, "sites": [["Ca", "4i", 0.115, 0, 0.166], ["Ag", "4i", 0.2375, 0, 0.6682], ["Ag", "4i", 0.4807, 0, 0.1908], ["Ga", "4i", 0.0722, 0, 0.6505], ["Ga", "4i", 0.3073, 0, 0.0861], ["Ga", "4i", 0.3616, 0, 0.4991]], "relaxed_in": "r²SCAN", "before_relaxation": {"source": "a calculated one from the Alexandria database", "space_group": "C2/m", "cell": {"a": 16.58, "b": 4.514, "c": 6.762, "beta": 107.51}, "sites": [["Ca", "4i", 0.1135, 0, 0.1711], ["Ag", "4i", 0.2362, 0, 0.6547], ["Ag", "4i", 0.4756, 0, 0.1844], ["Ga", "4i", 0.0698, 0, 0.6566], ["Ga", "4i", 0.2995, 0, 0.0765], ["Ga", "4i", 0.3684, 0, 0.4957]]}}, "values": {"formation_energy_eV_per_atom": -0.223, "energy_above_hull_meV_per_atom": 115, "cohesive_energy_eV_per_atom": 2.95, "band_gap_eV": 0.0, "states_at_fermi_level_per_eV_per_atom": 0.33, "unenhanced_sommerfeld_coefficient_mJ_per_K2_per_mol_of_atoms": 0.79, "density_g_per_cm3": 6.63, "volume_Å3_per_atom": 19.41, "magnetic_order": "none", "dimensions_of_bonding": 3, "is_polar": false, "nearest_neighbours_Å": {"Ga–Ga": 2.59, "Ag–Ga": 2.68, "Ca–Ga": 3.07}, "neighbours": {"Ca": "8 Ga at 3.07 to 3.75 Å, 7 Ag at 3.17 to 3.34 Å and 1 Ca at 3.75 Å", "Ag1": "7 Ga at 2.68 to 2.99 Å, 3 Ca (2 at 3.20 and 1 at 3.34 Å) and 2 Ag at 3.28 Å [distorted cuboctahedron]", "Ag2": "4 Ga (2 at 2.70, 1 at 2.75 and 1 at 2.77 Å), 1 Ag at 2.88 Å and 4 Ca (2 at 3.17 and 2 at 3.24 Å)", "Ga1": "5 Ga (1 at 2.59, 2 at 2.78 and 2 at 3.09 Å), 3 Ag (2 at 2.70 and 1 at 2.74 Å) and 2 Ca at 3.33 and 3.60 Å", "Ga2": "5 Ga (1 at 2.64, 2 at 2.87 and 2 at 3.09 Å), 4 Ag (1 at 2.68, 1 at 2.75 and 2 at 2.99 Å) and 3 Ca (2 at 3.30 and 1 at 3.45 Å) [distorted cuboctahedron]", "Ga3": "3 Ga (1 at 2.64 and 2 at 2.78 Å), 4 Ag (1 at 2.70, 2 at 2.74 and 1 at 2.77 Å) and 2 Ca at 3.07 Å"}, "lowest_mixture_of_other_formulas": [{"formula": "Ca3Ag3Ga8", "space_group": "Immm", "share_of_atoms": 0.467, "formation_energy_eV_per_atom": -0.429, "structure_is_from": "OQMD"}, {"formula": "Ca2AgGa7", "space_group": "P-4m2", "share_of_atoms": 0.333, "formation_energy_eV_per_atom": -0.415, "structure_is_from": "the Materials Project"}, {"formula": "Ag", "share_of_atoms": 0.2}], "energy_above_that_mixture_meV_per_atom": 115}, "notes_on_the_results": {"notes": ["No lower state came from starting with parallel spins."]}, "run_times": {"relaxation_and_ground_state": ["The learned potential PET-MAD, first guess at the structure, which DFT may not use (12 atoms): 13 s on 4 vCPUs (AMD EPYC).", "r²SCAN single point, 2 runs (12 atoms): 8 s (135 k-points, light settings) and 11 s (48 k-points, spin-polarised) on 4 vCPUs (AMD EPYC).", "r²SCAN single point, 3 runs (12 atoms): from 6 s (135 k-points, spin-polarised, light settings) to 25 s (432 k-points) on 16 vCPUs, summing to 47 s.", "r²SCAN relaxation, 2 runs (12 atoms): 16 s (200 k-points, 9 steps) and 48 s (432 k-points, 7 steps) on 16 vCPUs.", "r²SCAN single point with band energies (12 atoms, 200 k-points, bands at 282 k-points): 11 s on 16 vCPUs (AMD EPYC).", "Together these used 35 vCPU-minutes."]}}